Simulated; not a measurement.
{"formula": "YTiRuSi2", "space_group": "I-4m2", "property": "relaxed structure and formation energy", "method": {"name": "r²SCAN", "program": "dft", "known_error": "On alloys and other crystals with few anions or none in our tests, it missed measured formation enthalpies by 0.05 eV per atom and volumes by 1.5% on average. Its competing phases and elements may have used any of our builds. Put on one zero, their energies agreed within 0.13 meV per atom in nine of ten, but about one magnetic run in fifty ended in another state."}, "notes": ["A learned potential took the relaxation's first steps, and DFT finished it. No distortion of lower symmetry was looked for, except any that an order of spins or orbitals brings, so the crystal may be unstable against one.", "The hull is built from a list of measured and predicted phases of these elements, in the same method. Most of those were relaxed by a learned potential and then loosely by DFT, which in a few left the potential's cell as it was.", "In our tests the cohesive energies of 22 transition metals missed by 0.4 eV per atom on average, and a compound carries its elements' errors in proportion.", "The states at the Fermi level are averaged over about 0.1 eV.", "Our list of phases has no other structure of this formula, so none was compared."], "structure": {"cell": {"a": 3.982, "c": 10.809}, "sites": [["Y", "2a", 0, 0, 0], ["Ti", "2c", 0, 0.5, 0.25], ["Ru", "2d", 0, 0.5, 0.75], ["Si", "4e", 0, 0, 0.3885]], "relaxed_in": "r²SCAN", "before_relaxation": {"source": "a calculated one from the Alexandria database", "space_group": "I-4m2", "cell": {"a": 3.992, "c": 10.843}, "sites": [["Y", "2a", 0, 0, 0], ["Ti", "2c", 0, 0.5, 0.25], ["Ru", "2d", 0, 0.5, 0.75], ["Si", "4e", 0, 0, 0.3891]]}}, "values": {"formation_energy_eV_per_atom": -0.891, "energy_above_hull_meV_per_atom": 24, "cohesive_energy_eV_per_atom": 5.78, "band_gap_eV": 0.0, "states_at_fermi_level_per_eV_per_atom": 0.32, "unenhanced_sommerfeld_coefficient_mJ_per_K2_per_mol_of_atoms": 0.76, "density_g_per_cm3": 5.7, "volume_Å3_per_atom": 17.14, "magnetic_order": "none", "dimensions_of_bonding": 3, "is_polar": false, "nearest_neighbours_Å": {"Si–Si": 2.41, "Ru–Si": 2.49, "Ti–Si": 2.49, "Y–Si": 3.06}, "neighbours": {"Y": "8 Si at 3.06 Å, 4 Ti at 3.36 Å and 4 Ru at 3.36 Å", "Ti": "4 Si at 2.49 Å, 4 Ru at 2.82 Å and 4 Y at 3.36 Å", "Ru": "4 Si at 2.49 Å, 4 Ti at 2.82 Å and 4 Y at 3.36 Å", "Si": "1 Si at 2.41 Å, 2 Ti at 2.49 Å, 2 Ru at 2.49 Å and 4 Y at 3.06 Å"}, "shortest_distances_of_other_pairs_Å": {"Y–Y": 3.98, "Ti–Ti": 3.98, "Ru–Ru": 3.98}, "lowest_mixture_of_other_formulas": [{"formula": "TiRuSi", "space_group": "Ima2", "share_of_atoms": 0.6, "formation_energy_eV_per_atom": -0.924, "structure_is_from": "the Materials Project"}, {"formula": "YSi", "space_group": "Cmcm", "share_of_atoms": 0.4, "formation_energy_eV_per_atom": -0.9, "structure_is_from": "the Materials Project"}], "energy_above_that_mixture_meV_per_atom": 24}, "notes_on_the_results": {"notes": ["The formation energy is relative to hcp Y (ferromagnetic in r²SCAN, unlike the real metal; the moments lower that metal by about 40 meV per Y atom), ω-Ti (lower in r²SCAN than its usual form), hcp Ru and diamond Si.", "No lower state came from starting with parallel or opposed spins."]}, "run_times": {"relaxation_and_ground_state": ["The learned potential PET-MAD, first guess at the structure, which DFT may not use (5 atoms): 13 s on 4 vCPUs (AMD EPYC).", "r²SCAN single point, 10 runs: from 6 s (5 atoms, 400 k-points, light settings) to 23 s (10 atoms, 200 k-points, spin-polarised, light settings) on 4 vCPUs (AMD EPYC), summing to 1.8 min.", "r²SCAN single point (10 atoms, 288 k-points, spin-polarised, light settings): 12 s on 16 vCPUs (AMD EPYC).", "r²SCAN relaxation (5 atoms, 512 k-points, 6 steps): 14 s on 4 vCPUs (AMD EPYC).", "r²SCAN single point with band energies (5 atoms, 512 k-points, bands at 210 k-points): 14 s on 4 vCPUs (AMD EPYC).", "Together these used 13 vCPU-minutes."]}}